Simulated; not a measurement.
{"material": "amorphous Zr₃₆Si₃₅Hf₂₃Ti₆ oxide", "nominal_atomic_percent": {"Hf": 7.67, "O": 66.67, "Si": 11.67, "Ti": 2.0, "Zr": 12.0}, "how_its_cells_were_made": "The learned potential PET-MAD-S 1.6 cooled 6 melts of about 100 atoms (starting temperature 3900 to 4300 K) at 85 to 95 K/ps, with its pressure corrected to DFT's, to 45% of their starting temperature, and then to 300 K in a few ps. VASP, in r²SCAN+rVV10 without spin, then relaxed each glass's atoms and volume at 0 K. Springs kept the hot anions from pairing. So fast a quench leaves more disorder than a real glass has, and the composition may really crystallise or unmix.", "cell": "Number 2 of 6. One cell's values scatter about the glass's.", "atoms_in_the_cell": {"Hf": 8, "O": 68, "Si": 12, "Ti": 2, "Zr": 12}, "structure": {"method": "A learned potential's quench, last relaxed in r²SCAN+rVV10 by our DFT code.", "cubic_cell_side_angstrom": 11.028, "positions_angstrom": {"Hf": [[6.78, 0.35, 5.95], [1.52, 2.01, 2.73], [10.28, 8.02, 3.11], [7.68, 2.21, 10.65], [10.93, 2.99, 9.2], [9.93, 0.35, 8.08], [1.93, 8.29, 4.62], [7.27, 10.08, 9.41]], "O": [[5.05, 9.7, 9.75], [2.92, 6.72, 5.28], [5.75, 6.01, 9.23], [9.3, 9.74, 3.0], [2.84, 10.73, 8.66], [8.23, 6.23, 10.5], [1.14, 9.13, 10.3], [4.97, 7.85, 7.21], [9.38, 3.41, 10.63], [7.39, 9.35, 0.33], [9.04, 7.0, 4.52], [9.88, 2.22, 7.7], [6.19, 10.98, 7.85], [2.85, 10.05, 4.21], [10.13, 5.25, 6.24], [2.34, 7.31, 0.75], [0.44, 10.34, 7.41], [3.9, 4.12, 10.61], [7.49, 7.11, 6.64], [1.59, 3.96, 3.45], [1.28, 3.25, 10.78], [9.68, 7.29, 7.75], [5.48, 0.31, 2.28], [10.9, 8.68, 5.08], [7.35, 1.03, 3.95], [5.65, 7.08, 4.78], [5.64, 2.9, 2.82], [6.11, 0.53, 10.69], [5.38, 3.92, 5.49], [1.46, 3.45, 8.1], [1.25, 0.78, 1.26], [1.11, 8.86, 2.54], [8.58, 0.61, 9.68], [5.24, 7.67, 0.22], [6.96, 9.25, 5.68], [3.7, 4.95, 7.81], [6.95, 8.09, 9.06], [3.25, 9.79, 1.0], [6.95, 4.53, 7.59], [4.95, 0.43, 5.28], [2.39, 8.88, 6.63], [2.72, 3.57, 5.83], [6.3, 5.94, 1.92], [3.21, 3.0, 1.65], [1.15, 6.34, 7.5], [3.04, 7.51, 9.29], [8.71, 9.69, 7.97], [10.09, 5.0, 8.8], [7.21, 2.24, 6.33], [4.19, 5.26, 3.01], [0.47, 6.62, 10.17], [3.3, 1.5, 10.51], [3.45, 7.92, 2.95], [10.93, 1.49, 3.69], [7.85, 4.59, 5.09], [0.76, 6.58, 3.62], [9.01, 10.9, 5.78], [6.26, 2.31, 9.08], [0.24, 0.95, 9.56], [4.0, 2.53, 8.05], [0.2, 5.02, 1.53], [2.52, 0.52, 6.28], [6.12, 8.45, 2.41], [7.7, 1.75, 1.57], [10.04, 4.65, 3.73], [6.46, 3.87, 10.99], [3.08, 1.63, 3.94], [9.35, 7.08, 1.58]], "Si": [[6.16, 7.88, 6.09], [0.47, 5.07, 3.11], [9.23, 5.4, 4.9], [3.39, 0.33, 4.92], [1.72, 7.62, 10.3], [2.04, 10.35, 7.28], [2.52, 8.55, 1.76], [2.87, 3.56, 7.4], [2.81, 2.98, 0.06], [6.49, 1.5, 2.63], [10.65, 5.97, 7.59], [6.87, 3.79, 6.1]], "Ti": [[5.05, 7.8, 9.51], [5.12, 7.02, 3.09]], "Zr": [[10.1, 5.5, 0.01], [5.13, 4.29, 1.39], [9.1, 8.63, 6.23], [7.73, 6.28, 8.51], [5.39, 9.9, 0.92], [9.32, 0.43, 3.88], [3.05, 6.85, 7.19], [7.41, 7.42, 0.98], [4.75, 0.8, 9.07], [3.86, 3.69, 4.26], [1.71, 11.02, 10.56], [5.3, 4.06, 9.0]]}}, "density": {"method": "The volume that VASP's r²SCAN+rVV10 gave after the learned potential's quench.", "known_error": "It was 4% from the measured density (root mean square) in 45 oxide glasses and dense films.", "g_per_cm3": 5.01}, "thermal_conductivity": {"method": "Calculated by the harmonic theory of Allen and Feldman, in r²SCAN+rVV10 without spin, by our plane-wave PAW DFT code. That relaxed the cell's atoms again at its volume, to 0.003 eV/Å, and found its force constants by perturbation theory, at 500 eV and Γ. They were interpolated to 4×4×4 wavevectors, with the long-ranged forces of the Born charges. A mode's diffusivity sums its couplings to the others by the heat flux, and we gave that sum's delta function a Gaussian's standard deviation of 1.2 meV, which is four spacings of the lower half of the modes. The modes have Bose–Einstein statistics, and the structure is frozen at every temperature. Anharmonicity, the long free paths of sound waves, any electrons' heat and a film's interfaces are left out.", "known_error": "It usually reads low, and it failed its check on films. For about 55 bulk oxide glasses at room temperature, it gave a median 0.8 of the measured value, and 0.65 to 1.1 for eight in ten. About a quarter of those were measured as diffusivities, which we multiplied by our own heat capacities. For 19 oxide and nitride films the median was 0.8 too, but that range was 0.5 to 1.6, and it predicted the changes between one laboratory's films no better than assuming none. In–Zn and In–Ga–Zn oxides read 0.45 to 0.75, and no oxide of Hf or Zr could be checked. Other temperatures are nearly unchecked, and the cold values can be much lower still, as Si₃N₄'s was at 100 K.", "at_300_k_w_per_m_k": 0.746, "along_x_y_and_z_at_300_k_w_per_m_k": [0.756, 0.73, 0.752], "by_temperature_w_per_m_k": {"100 K": 0.373, "150 K": 0.513, "200 K": 0.615, "250 K": 0.69, "300 K": 0.746, "400 K": 0.82, "500 K": 0.864, "600 K": 0.892}}, "dielectric_response": {"method": "Perturbation theory in r²SCAN+rVV10 by our DFT code, on a shifted 2×2×2 mesh, with the ions' part from the harmonic modes at Γ. One soft mode can dominate that part in a cell.", "known_error": "These weren't themselves checked against measurements. In 356 oxide cells both constants were a median 2% above those of a method in VASP, whose static constant erred by about 25% against measured oxides. That one was 1.6 to 1.8 times too high for five of nine films with much La or Zr, and only 0.4 to 0.6 of the four highest measured constants, those of Nb₂O₅, SrTa₂O₆, LaLuO₃ and a bismuth borate.", "electronic_dielectric_constant": 3.6, "static_dielectric_constant": 13.2, "mean_born_charges_e": {"Hf": 4.85, "O": -2.22, "Si": 3.66, "Ti": 4.65, "Zr": 4.91}}, "run_times": ["r²SCAN+rVV10 relaxation, perturbation theory with a field and Allen–Feldman sums in our DFT code (102 atoms): 646 s on 16 vCPUs (AMD EPYC)."]}